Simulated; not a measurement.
{"formula": "HfS2Br2", "space_group": "P-1", "property": "refractive index and optical absorption", "method": {"name": "r²SCAN+rVV10 by independent particles, moved to HSE06's gap, without excitons, local fields, phonons or spin–orbit coupling", "program": "dft", "known_error": "In our tests on 54 crystals with direct gaps over 1.2 eV, it missed the refractive index measured below the gap by 3% on average, while Abbe numbers were about a quarter too high, and absorption near the edge was often only half the measured."}, "notes": ["Local fields would lower the index and the absorption most for light polarised perpendicular to its layers. In our tests on four layered semiconductors, that index less the one within the layers was 0.2 to 0.6 too high, so a large birefringence may be half the real one, and a small one many times too small or of the wrong sign.", "The onsets share the error of HSE06's gap. In our tests on 150 semiconductors to which it gave 1 to 4 eV, HSE06 missed the measured gap by 0.3 eV on average, and was up to about 1 eV too narrow in ionic ones.", "Coordinates of k are in the reciprocal axes of the conventional cell.", "The remaining notes are on the crystal's structure and ground state.", "The gap in r²SCAN+rVV10 is typically 20 to 30% too narrow, by our tests."], "structure": {"cell": {"a": 6.693, "b": 6.856, "c": 7.193, "alpha": 67.36, "beta": 68.14, "gamma": 60.89}, "sites": [["Hf", "2i", 0.1382, 0.2202, 0.0016], ["S", "2i", 0.0618, 0.583, 0.6925], ["S", "2i", 0.2386, 0.4668, 0.1187], ["Br", "2i", 0.1799, 0.9835, 0.7566], ["Br", "2i", 0.4077, 0.8458, 0.243]], "relaxed_in": "r²SCAN+rVV10", "starting_structure": "a calculated one from the Open Quantum Materials Database"}, "values": {"refractive_index_at_long_wavelengths": 2.26, "electronic_permittivity": 5.11, "refractive_index_at_589_nm": 2.37, "refractive_index_at_589_nm_by_polarisation": {"at 16° from c": 2.31, "at 20° from a": 2.39, "at 17° from b": 2.41}, "birefringence_at_long_wavelengths": 0.089, "birefringence_at_589_nm": 0.098, "abbe_number": null, "onset_of_direct_absorption_at_1_per_μm_eV": 2.63, "onset_above_band_gap_eV": 0.1, "onset_of_direct_absorption_at_10_per_μm_eV": 4.03, "direct_absorption_at_589_nm_per_μm": 0, "efficiency_of_an_ideal_solar_cell_0.5_μm_thick_by_direct_absorption_percent": 9.0}, "ground_state": {"method": "r²SCAN+rVV10", "program": "dft", "energy_above_hull_meV_per_atom": 18, "magnetic_order": "none"}, "notes_on_the_results": {"notes": ["Every transition is moved up by 0.66 eV, which makes the least direct gap 2.59 eV, as in HSE06. The band gap in HSE06 is 2.53 eV, and without phonons nothing is absorbed between the two.", "The transition across r²SCAN+rVV10's least direct gap, at a point near k = (0.43, 0.26, −0.17), is weak: its Kane energy 2|p|²/m is 0.08 eV, as a mean over polarisations. The first transition at that point whose mean Kane energy is 1 eV or more lies 2.87 eV higher.", "Some polarisation reaches 1 per μm at 2.59 eV, and at 2.88 eV all of them do, a spread of 0.29 eV. The first polarisation lies at 19° from c and the last at 37° from a, 81° apart.", "Up to 10 eV, the mean ε₂, smoothed by 0.1 eV, has peaks of 2.7 at 4.4 eV, 8.2 at 5.8 eV, 8.5 at 6.3 eV and 5.8 at 8.1 eV.", "The mean index rises by 0.1247 from 656 to 486 nm, for an Abbe number of 11.0, which doesn't count, since the crystal absorbs at or near those wavelengths.", "Sunlight (AM1.5G) offers 5.8 mA/cm² above the band gap of 2.53 eV, of which a film 500 nm thick on a mirror, with no reflection at its front, absorbs 4.4 by direct transitions. With only the radiative loss of a perfect absorber with that gap, a film's efficiency would be 9.0%."]}, "run_times": {"this_property": ["HSE06 single point with band energies (10 atoms, 48 k-points, bands at 7 k-points): 37 s on 16 vCPUs (Intel Xeon).", "r²SCAN+rVV10 single point with independent-particle optics (10 atoms, 80 k-points, 110 bands, k·p interpolation between the k-points): 11 s on 16 vCPUs (AMD EPYC).", "r²SCAN+rVV10 single point with independent-particle optics (10 atoms, 80 k-points, 1 k-point for the optics, 29 empty bands): 25 s on 16 vCPUs (Intel Xeon).", "Together these used 19 vCPU-minutes."]}}